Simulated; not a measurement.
{"formula": "FePt", "space_group": "Pmma", "property": "Bader charges", "method": {"name": "r²SCAN, with Bader's analysis of the density", "program": "our DFT code", "known_error": "In our tests on over 100 crystals, our DFT code's and VASP's mean charges of an element differed by 0.01 e in the median, and by about 0.3 e at most, in perchlorates, where our DFT code's match a calculation with all the electrons."}, "notes": ["A Bader charge is not an oxidation state: in a salt it's usually smaller, and in an alloy it also counts how the atoms share the space.", "Our own script averages the atoms' charges, and gives any maximum of the density on a bond between two like atoms of a non-metal or metalloid to those atoms.", "Electrons between the atoms, as in an electride, count as an atom's unless the density has a maximum there.", "The values leave out spin–orbit coupling.", "The remaining notes are on the crystal's structure and ground state.", "r²SCAN puts the magnetic metals Cr, Fe and Co too low in energy beside many of their compounds, so one that has been made can seem unstable, most of all where that element is among its competing phases.", "r²SCAN can give a metal moments that are too large, or that the real one lacks, and can choose the wrong order."], "caution": "The crystal's structure or ground state is in some doubt; see the notes after the results.", "values": {"mean_charges_e": {"Fe": 0.82, "Pt": -0.82}, "mean_basin_volumes_Å3": {"Fe": 10.0, "Pt": 18.0}}, "structure": {"cell": {"a": 4.456, "b": 2.716, "c": 4.627}, "sites": [["Fe", "2e", 0.25, 0, 0.1864], ["Pt", "2f", 0.25, 0.5, 0.6902]], "relaxed_in": "r²SCAN", "starting_structure": "a calculated one from the Alexandria database"}, "ground_state": {"method": "r²SCAN", "program": "our DFT code", "energy_above_hull_meV_per_atom": 40, "magnetic_order": "ferromagnetic"}, "notes_on_the_results": {"notes": ["The remaining notes are on the crystal's structure and ground state.", "The crystal lies 40 meV per atom above another structure of this formula, a measured one (COD 1540807) in space group P4/mmm."]}, "run_times": {"this_property": ["Our DFT code, r²SCAN single point with Bader charges (4 atoms, 3,740 k-points, spin-polarised): 40 s on 16 vCPUs (AMD EPYC)."]}}